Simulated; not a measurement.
{"material": "amorphous Nb₂Ti₂O₉ on GaN", "family": "amorphous insulators on GaN and silicon carbide", "design": {"channel": "GaN", "host": "Ti", "guest": "Nb", "share": 0.5, "nitrogen": 0}, "what": "one periodic stack of amorphous Nb₂Ti₂O₉ and GaN(0001), with two interfaces", "formula": "Ga120Nb16Ti16H18N120O81", "method": "Quenched from the melt with the learned potential PET-MAD, and partly relaxed in r²SCAN with the channel's inner planes held. The barriers use this stack's line-up, HSE06 edges for the channel, and dielectric-dependent PBE0 edges for the vibrating glass. The channel is two mirrored halves, whose backs are capped with hydrogen and face each other across a gap.", "check_against_measurements": {"summary": "Barriers for holes were compared with 18 photoemission values from three groups, mostly of simple oxides on GaN. A change of insulator within one group's values was 0.63 eV off, against 1.03 eV for predicting no change, but among the metal oxides alone it was hardly better than predicting no change. Barriers for electrons failed the same check (1.6 eV off, no better than no change), and oxynitrides, the interface's own dipole and the other properties are unchecked.", "properties": {"barrier for holes": {"bar": "missed, with an error in a change of 0.63 eV, where 0.5 was allowed and predicting no change gives 1.03", "least_change_taken_as_resolved": "0.65 eV"}}, "failed": {"barrier for electrons": "an error in a change of 1.63 eV, against a bar of 0.50 and 1.60 for predicting no change"}}, "known_limit": "Against 12 measured cases on GaN and SiC, ten of this method's conduction edges were within about 0.8 eV, as often high as low. MgO's was about 3 eV too low, and that of an oxide of Al and Ti 1.5 eV too high. So a change in the barrier for electrons between insulators was no better than predicting none.", "caveats": ["By our own rule, a cell is partly crystallised if its cations' strongest Bragg peak is over half a perfect crystal's. Glassy ones have 0.15 to 0.4 of it, and some lie between.", "The hybrid's gaps of these glasses can miss those of real films by about 2 eV either way. Silica's is 9.9 eV against a measured 8.9 (Afanas'ev and Stesmans, 2000), and MgO's barriers on GaN are 2.3 eV for holes and 0.1 for electrons, against a measured 1.2 and 2.8 (Supardan and colleagues, 2019)."], "against_photoemission": "This very pair wasn't compared. In the check's TiO₂ on GaN, the insulator's conduction edge over the channel's valence edge is 0.53 eV above one group's measured value, and the barrier for holes is 0.34 eV above one group's measured value. This design may miss by another amount.", "quench_ps": 13.8, "partly_crystallised": false, "strongest_bragg_peak_of_the_cations": 0.261, "barriers_ev": {"electrons": 0.821, "holes": 1.184}, "r2scan_gap_at_one_k_point_ev": 2.416, "largest_force_left_ev_angstrom": 0.137, "structure_from_learned_potential": {"lattice_angstrom": [[9.567, 5.524, 0.0], [-9.567, 5.524, 0.0], [0.0, 0.0, 46.576]], "sites_fractional": [["Ga", 0.9947, 0.5023, 0.6014], ["Ga", 0.1642, 0.845, 0.6034], ["Ga", 0.9942, 0.9983, 0.6008], ["Ga", 0.1646, 0.3337, 0.6007], ["Ga", 0.3299, 0.6689, 0.6029], ["Ga", 0.3362, 0.1709, 0.6019], ["Ga", 0.499, 0.5032, 0.6], ["Ga", 0.666, 0.839, 0.6034], ["Ga", 0.4933, 0.0003, 0.6034], ["Ga", 0.6637, 0.3356, 0.6023], ["Ga", 0.8347, 0.6709, 0.6027], ["Ga", 0.8321, 0.1684, 0.6021], ["N", 0.1631, 0.6733, 0.5902], ["N", 0.3318, 0.0033, 0.5878], ["N", 0.1653, 0.1665, 0.5894], ["N", 0.3309, 0.5031, 0.5881], ["N", 0.4959, 0.8343, 0.5896], ["N", 0.5, 0.3365, 0.5872], ["N", 0.6682, 0.6729, 0.5895], ["N", 0.8302, 0.0027, 0.5875], ["N", 0.6625, 0.1668, 0.5899], ["N", 0.8301, 0.5015, 0.5882], ["N", 0.9974, 0.8339, 0.5875], ["N", 0.9975, 0.3363, 0.5882], ["Ga", 0.1664, 0.6683, 0.5474], ["Ga", 0.3331, 0.0001, 0.5466], ["Ga", 0.1668, 0.1662, 0.5468], ["Ga", 0.3331, 0.5008, 0.5463], ["Ga", 0.4996, 0.8336, 0.5473], ["Ga", 0.5002, 0.3332, 0.5461], ["Ga", 0.6679, 0.6684, 0.547], ["Ga", 0.8326, 0.0001, 0.5464], ["Ga", 0.6657, 0.1663, 0.5473], ["Ga", 0.8327, 0.5002, 0.5466], ["Ga", 0.0, 0.8329, 0.5463], ["Ga", 0.9992, 0.3335, 0.5464], ["N", 0.0, 0.5, 0.5329], ["N", 0.1667, 0.8333, 0.5329], ["N", 0.0, 0.0, 0.5329], ["N", 0.1667, 0.3333, 0.5329], ["N", 0.3333, 0.6667, 0.5329], ["N", 0.3333, 0.1667, 0.5329], ["N", 0.5, 0.5, 0.5329], ["N", 0.6667, 0.8333, 0.5329], ["N", 0.5, 0.0, 0.5329], ["N", 0.6667, 0.3333, 0.5329], ["N", 0.8333, 0.6667, 0.5329], ["N", 0.8333, 0.1667, 0.5329], ["Ga", 0.0, 0.5, 0.4909], ["Ga", 0.1667, 0.8333, 0.4909], ["Ga", 0.0, 0.0, 0.4909], ["Ga", 0.1667, 0.3333, 0.4909], ["Ga", 0.3333, 0.6667, 0.4909], ["Ga", 0.3333, 0.1667, 0.4909], ["Ga", 0.5, 0.5, 0.4909], ["Ga", 0.6667, 0.8333, 0.4909], ["Ga", 0.5, 0.0, 0.4909], ["Ga", 0.6667, 0.3333, 0.4909], ["Ga", 0.8333, 0.6667, 0.4909], ["Ga", 0.8333, 0.1667, 0.4909], ["N", 0.1667, 0.6667, 0.4771], ["N", 0.3333, 1.0, 0.4771], ["N", 0.1667, 0.1667, 0.4771], ["N", 0.3333, 0.5, 0.4771], ["N", 0.5, 0.8333, 0.4771], ["N", 0.5, 0.3333, 0.4771], ["N", 0.6667, 0.6667, 0.4771], ["N", 0.8333, 1.0, 0.4771], ["N", 0.6667, 0.1667, 0.4771], ["N", 0.8333, 0.5, 0.4771], ["N", 0.0, 0.8333, 0.4771], ["N", 1.0, 0.3333, 0.4771], ["Ga", 0.1667, 0.6667, 0.4351], ["Ga", 0.3333, 1.0, 0.4351], ["Ga", 0.1667, 0.1667, 0.4351], ["Ga", 0.3333, 0.5, 0.4351], ["Ga", 0.5, 0.8333, 0.4351], ["Ga", 0.5, 0.3333, 0.4351], ["Ga", 0.6667, 0.6667, 0.4351], ["Ga", 0.8333, 1.0, 0.4351], ["Ga", 0.6667, 0.1667, 0.4351], ["Ga", 0.8333, 0.5, 0.4351], ["Ga", 0.0, 0.8333, 0.4351], ["Ga", 1.0, 0.3333, 0.4351], ["N", 0.0, 0.5, 0.4214], ["N", 0.1667, 0.8333, 0.4214], ["N", 0.0, 0.0, 0.4214], ["N", 0.1667, 0.3333, 0.4214], ["N", 0.3333, 0.6667, 0.4214], ["N", 0.3333, 0.1667, 0.4214], ["N", 0.5, 0.5, 0.4214], ["N", 0.6667, 0.8333, 0.4214], ["N", 0.5, 0.0, 0.4214], ["N", 0.6667, 0.3333, 0.4214], ["N", 0.8333, 0.6667, 0.4214], ["N", 0.8333, 0.1667, 0.4214], ["Ga", 0.0, 0.5, 0.3794], ["Ga", 0.1667, 0.8333, 0.3794], ["Ga", 0.0, 0.0, 0.3794], ["Ga", 0.1667, 0.3333, 0.3794], ["Ga", 0.3333, 0.6667, 0.3794], ["Ga", 0.3333, 0.1667, 0.3794], ["Ga", 0.5, 0.5, 0.3794], ["Ga", 0.6667, 0.8333, 0.3794], ["Ga", 0.5, 0.0, 0.3794], ["Ga", 0.6667, 0.3333, 0.3794], ["Ga", 0.8333, 0.6667, 0.3794], ["Ga", 0.8333, 0.1667, 0.3794], ["N", 0.1667, 0.6667, 0.3656], ["N", 0.3333, 1.0, 0.3656], ["N", 0.1667, 0.1667, 0.3656], ["N", 0.3333, 0.5, 0.3656], ["N", 0.5, 0.8333, 0.3656], ["N", 0.5, 0.3333, 0.3656], ["N", 0.6667, 0.6667, 0.3656], ["N", 0.8333, 1.0, 0.3656], ["N", 0.6667, 0.1667, 0.3656], ["N", 0.8333, 0.5, 0.3656], ["N", 0.0, 0.8333, 0.3656], ["N", 1.0, 0.3333, 0.3656], ["H", 0.3333, 1.0, 0.3437], ["H", 0.1667, 0.1667, 0.3437], ["H", 0.3333, 0.5, 0.3437], ["H", 0.5, 0.8333, 0.3437], ["H", 0.6667, 0.6667, 0.3437], ["H", 0.6667, 0.1667, 0.3437], ["H", 0.8333, 0.5, 0.3437], ["H", 0.0, 0.8333, 0.3437], ["H", 1.0, 0.3333, 0.3437], ["Ga", 0.004, 0.5027, 0.0003], ["Ga", 0.1729, 0.8334, 0.0004], ["Ga", 0.9889, 0.9825, 0.0008], ["Ga", 0.1657, 0.3326, 0.9989], ["Ga", 0.3354, 0.6659, 0.9996], ["Ga", 0.3315, 0.1665, 0.0005], ["Ga", 0.5025, 0.5016, 0.0019], ["Ga", 0.6633, 0.8344, 0.0005], ["Ga", 0.5032, 0.0003, 0.0017], ["Ga", 0.6613, 0.3294, 0.9976], ["Ga", 0.8403, 0.6835, 0.0002], ["Ga", 0.8353, 0.1688, 0.0002], ["N", 0.1708, 0.668, 0.0142], ["N", 0.3356, 0.0029, 0.0137], ["N", 0.157, 0.1589, 0.0119], ["N", 0.3329, 0.4974, 0.0141], ["N", 0.4975, 0.8319, 0.0149], ["N", 0.4993, 0.3331, 0.0142], ["N", 0.6688, 0.6694, 0.0139], ["N", 0.8318, 0.9992, 0.0136], ["N", 0.6704, 0.1701, 0.0141], ["N", 0.8319, 0.5047, 0.0098], ["N", 0.0097, 0.8327, 0.0161], ["N", 0.0021, 0.3348, 0.0138], ["Ga", 0.1678, 0.6672, 0.0558], ["Ga", 0.3334, 0.0003, 0.0557], ["Ga", 0.1652, 0.1659, 0.055], ["Ga", 0.3328, 0.4998, 0.0557], ["Ga", 0.4992, 0.8326, 0.0561], ["Ga", 0.5004, 0.3331, 0.0558], ["Ga", 0.667, 0.6671, 0.056], ["Ga", 0.8331, 0.0002, 0.0557], ["Ga", 0.6675, 0.1676, 0.0557], ["Ga", 0.8328, 0.5003, 0.0544], ["Ga", 0.0017, 0.8333, 0.0569], ["Ga", 0.0007, 0.3335, 0.0556], ["N", 0.0, 0.5, 0.0695], ["N", 0.1667, 0.8333, 0.0695], ["N", 0.0, 0.0, 0.0695], ["N", 0.1667, 0.3333, 0.0695], ["N", 0.3333, 0.6667, 0.0695], ["N", 0.3333, 0.1667, 0.0695], ["N", 0.5, 0.5, 0.0695], ["N", 0.6667, 0.8333, 0.0695], ["N", 0.5, 0.0, 0.0695], ["N", 0.6667, 0.3333, 0.0695], ["N", 0.8333, 0.6667, 0.0695], ["N", 0.8333, 0.1667, 0.0695], ["Ga", 0.0, 0.5, 0.1115], ["Ga", 0.1667, 0.8333, 0.1115], ["Ga", 0.0, 0.0, 0.1115], ["Ga", 0.1667, 0.3333, 0.1115], ["Ga", 0.3333, 0.6667, 0.1115], ["Ga", 0.3333, 0.1667, 0.1115], ["Ga", 0.5, 0.5, 0.1115], ["Ga", 0.6667, 0.8333, 0.1115], ["Ga", 0.5, 0.0, 0.1115], ["Ga", 0.6667, 0.3333, 0.1115], ["Ga", 0.8333, 0.6667, 0.1115], ["Ga", 0.8333, 0.1667, 0.1115], ["N", 0.1667, 0.6667, 0.1253], ["N", 0.3333, 1.0, 0.1253], ["N", 0.1667, 0.1667, 0.1253], ["N", 0.3333, 0.5, 0.1253], ["N", 0.5, 0.8333, 0.1253], ["N", 0.5, 0.3333, 0.1253], ["N", 0.6667, 0.6667, 0.1253], ["N", 0.8333, 1.0, 0.1253], ["N", 0.6667, 0.1667, 0.1253], ["N", 0.8333, 0.5, 0.1253], ["N", 0.0, 0.8333, 0.1253], ["N", 1.0, 0.3333, 0.1253], ["Ga", 0.1667, 0.6667, 0.1673], ["Ga", 0.3333, 1.0, 0.1673], ["Ga", 0.1667, 0.1667, 0.1673], ["Ga", 0.3333, 0.5, 0.1673], ["Ga", 0.5, 0.8333, 0.1673], ["Ga", 0.5, 0.3333, 0.1673], ["Ga", 0.6667, 0.6667, 0.1673], ["Ga", 0.8333, 1.0, 0.1673], ["Ga", 0.6667, 0.1667, 0.1673], ["Ga", 0.8333, 0.5, 0.1673], ["Ga", 0.0, 0.8333, 0.1673], ["Ga", 1.0, 0.3333, 0.1673], ["N", 0.0, 0.5, 0.181], ["N", 0.1667, 0.8333, 0.181], ["N", 0.0, 0.0, 0.181], ["N", 0.1667, 0.3333, 0.181], ["N", 0.3333, 0.6667, 0.181], ["N", 0.3333, 0.1667, 0.181], ["N", 0.5, 0.5, 0.181], ["N", 0.6667, 0.8333, 0.181], ["N", 0.5, 0.0, 0.181], ["N", 0.6667, 0.3333, 0.181], ["N", 0.8333, 0.6667, 0.181], ["N", 0.8333, 0.1667, 0.181], ["Ga", 0.0, 0.5, 0.223], ["Ga", 0.1667, 0.8333, 0.223], ["Ga", 0.0, 0.0, 0.223], ["Ga", 0.1667, 0.3333, 0.223], ["Ga", 0.3333, 0.6667, 0.223], ["Ga", 0.3333, 0.1667, 0.223], ["Ga", 0.5, 0.5, 0.223], ["Ga", 0.6667, 0.8333, 0.223], ["Ga", 0.5, 0.0, 0.223], ["Ga", 0.6667, 0.3333, 0.223], ["Ga", 0.8333, 0.6667, 0.223], ["Ga", 0.8333, 0.1667, 0.223], ["N", 0.1667, 0.6667, 0.2368], ["N", 0.3333, 1.0, 0.2368], ["N", 0.1667, 0.1667, 0.2368], ["N", 0.3333, 0.5, 0.2368], ["N", 0.5, 0.8333, 0.2368], ["N", 0.5, 0.3333, 0.2368], ["N", 0.6667, 0.6667, 0.2368], ["N", 0.8333, 1.0, 0.2368], ["N", 0.6667, 0.1667, 0.2368], ["N", 0.8333, 0.5, 0.2368], ["N", 0.0, 0.8333, 0.2368], ["N", 1.0, 0.3333, 0.2368], ["H", 0.3333, 1.0, 0.2587], ["H", 0.1667, 0.1667, 0.2587], ["H", 0.3333, 0.5, 0.2587], ["H", 0.5, 0.8333, 0.2587], ["H", 0.6667, 0.6667, 0.2587], ["H", 0.6667, 0.1667, 0.2587], ["H", 0.8333, 0.5, 0.2587], ["H", 0.0, 0.8333, 0.2587], ["H", 1.0, 0.3333, 0.2587], ["O", 0.0522, 0.5153, 0.9625], ["Ti", 0.1251, 0.1035, 0.7614], ["Ti", 0.2095, 0.861, 0.73], ["O", 0.1975, 0.356, 0.9586], ["O", 0.9898, 0.4139, 0.7423], ["O", 0.4466, 0.9858, 0.6423], ["Nb", 0.8658, 0.1804, 0.9213], ["O", 0.2922, 0.6383, 0.6423], ["O", 0.2141, 0.0356, 0.7392], ["O", 0.3805, 0.6823, 0.8016], ["O", 0.7718, 0.4877, 0.7564], ["O", 0.6758, 0.0921, 0.6908], ["O", 0.0162, 0.8424, 0.9145], ["Nb", 0.0108, 0.9214, 0.673], ["O", 0.0179, 0.0311, 0.8495], ["O", 0.6585, 0.1457, 0.7447], ["O", 0.8356, 0.153, 0.6413], ["O", 0.1925, 0.6774, 0.8389], ["Nb", 0.5155, 0.7016, 0.9337], ["O", 0.1702, 0.8314, 0.9607], ["O", 0.6749, 0.6344, 0.7391], ["Ti", 0.5307, 0.6898, 0.8262], ["O", 0.8694, 0.6643, 0.6417], ["Nb", 0.3284, 0.7293, 0.8742], ["O", 0.547, 0.8425, 0.7529], ["O", 0.4991, 0.484, 0.6387], ["O", 0.1537, 0.4675, 0.6971], ["O", 0.9113, 0.0193, 0.6877], ["O", 0.2335, 0.8514, 0.8746], ["Ti", 0.369, 0.2154, 0.8159], ["O", 0.1566, 0.8634, 0.6924], ["O", 0.0292, 0.5524, 0.7945], ["Nb", 0.9078, 0.9397, 0.8157], ["O", 0.6854, 0.1537, 0.9157], ["O", 0.3573, 0.5155, 0.9176], ["O", 0.3127, 0.0474, 0.832], ["O", 0.3621, 0.3734, 0.6877], ["O", 0.2252, 0.1891, 0.7928], ["O", 0.6132, 0.8465, 0.7016], ["Nb", 0.0092, 0.2024, 0.851], ["O", 0.5304, 0.2772, 0.79], ["O", 0.6757, 0.3605, 0.642], ["Nb", 0.7597, 0.0086, 0.668], ["O", 0.4381, 0.3407, 0.741], ["O", 0.784, 0.2806, 0.7933], ["O", 0.401, 0.9625, 0.7507], ["O", 0.6139, 0.2858, 0.9596], ["O", 0.3929, 0.9244, 0.6989], ["O", 0.629, 0.8257, 0.962], ["Ti", 0.166, 0.5131, 0.9371], ["O", 0.0081, 0.8226, 0.8245], ["Ti", 0.1714, 0.5379, 0.8106], ["Ti", 0.6117, 0.1616, 0.7813], ["Ti", 0.5656, 0.7158, 0.7298], ["O", 0.3529, 0.0216, 0.9199], ["O", 0.2372, 0.6989, 0.7429], ["O", 0.4812, 0.8026, 0.8497], ["O", 0.1726, 0.2832, 0.8748], ["O", 0.5083, 0.9993, 0.9627], ["O", 0.9433, 0.9464, 0.6382], ["O", 0.3854, 0.3247, 0.8439], ["O", 0.5096, 0.5077, 0.9612], ["O", 0.5404, 0.9972, 0.8004], ["Nb", 0.1453, 0.4817, 0.6587], ["O", 0.3442, 0.6499, 0.9602], ["O", 0.4346, 0.1846, 0.6918], ["O", 0.9178, 0.5533, 0.6975], ["Ti", 0.355, 0.4178, 0.8752], ["Nb", 0.3316, 0.0138, 0.6673], ["Ti", 0.5353, 0.128, 0.938], ["Nb", 0.5785, 0.4595, 0.7645], ["Ti", 0.8619, 0.8474, 0.9299], ["O", 0.5309, 0.5417, 0.792], ["O", 0.6883, 0.7133, 0.9183], ["Nb", 0.5551, 0.9804, 0.7214], ["O", 0.2776, 0.5479, 0.8705], ["O", 0.8883, 0.8342, 0.9696], ["Nb", 0.1898, 0.8504, 0.9212], ["O", 0.1979, 0.6766, 0.9141], ["O", 0.0247, 0.7473, 0.7413], ["O", 0.6576, 0.8626, 0.6422], ["O", 0.7212, 0.8046, 0.8198], ["O", 0.5068, 0.5755, 0.8537], ["O", 0.6683, 0.4873, 0.6861], ["O", 0.1515, 0.3389, 0.6403], ["Ti", 0.4041, 0.8467, 0.7816], ["O", 0.0862, 0.3777, 0.8295], ["O", 0.4098, 0.3297, 0.9044], ["Ti", 0.8955, 0.4322, 0.7711], ["Ti", 0.8242, 0.5133, 0.6629], ["O", 0.0237, 0.359, 0.9171], ["Nb", 0.3627, 0.3566, 0.9412], ["Ti", 0.292, 0.2265, 0.7116], ["O", 0.8571, 0.1803, 0.9613], ["Ti", 0.8616, 0.6418, 0.7227], ["O", 0.1766, 0.0907, 0.682], ["O", 0.2054, 0.4608, 0.7759], ["O", 0.3934, 0.577, 0.7281], ["O", 0.9617, 0.9612, 0.776], ["O", 0.1546, 0.2343, 0.7338], ["O", 0.3281, 0.1958, 0.9613], ["Nb", 0.5042, 0.365, 0.6656], ["O", 0.874, 0.1716, 0.8763], ["O", 0.8982, 0.1031, 0.8154], ["O", 0.9834, 0.485, 0.643], ["O", 0.4747, 0.7962, 0.9068], ["Nb", 0.182, 0.8525, 0.833], ["O", 0.89, 0.018, 0.9215], ["O", 0.1674, 0.912, 0.6411], ["Nb", 0.1954, 0.5159, 0.7394], ["O", 0.2463, 0.8396, 0.7957], ["O", 0.8792, 0.777, 0.6973], ["O", 0.381, 0.1889, 0.6406]]}, "structure_after_r2scan": {"lattice_angstrom": [[9.567, 5.524, 0.0], [-9.567, 5.524, 0.0], [0.0, 0.0, 46.576]], "sites_fractional": [["Ga", 0.9953, 0.4992, 0.6016], ["Ga", 0.164, 0.8422, 0.6036], ["Ga", 0.9934, 0.9949, 0.6017], ["Ga", 0.1651, 0.3313, 0.601], ["Ga", 0.3299, 0.6663, 0.6028], ["Ga", 0.3363, 0.1672, 0.6022], ["Ga", 0.4991, 0.4998, 0.6003], ["Ga", 0.666, 0.8352, 0.6028], ["Ga", 0.4931, 0.9964, 0.6035], ["Ga", 0.6644, 0.3323, 0.6022], ["Ga", 0.8347, 0.6673, 0.6028], ["Ga", 0.8334, 0.1654, 0.6022], ["N", 0.1631, 0.6709, 0.5901], ["N", 0.3318, 0.0002, 0.5879], ["N", 0.1651, 0.1635, 0.5897], ["N", 0.3315, 0.5006, 0.5882], ["N", 0.4961, 0.8316, 0.5894], ["N", 0.5003, 0.3333, 0.5874], ["N", 0.6681, 0.6689, 0.5894], ["N", 0.8308, 0.9997, 0.5875], ["N", 0.6632, 0.1633, 0.59], ["N", 0.8307, 0.4987, 0.5882], ["N", 0.9972, 0.8316, 0.5878], ["N", 0.9984, 0.3338, 0.5882], ["Ga", 0.1662, 0.668, 0.5474], ["Ga", 0.3331, 0.9998, 0.5466], ["Ga", 0.1666, 0.1658, 0.547], ["Ga", 0.3331, 0.5005, 0.5465], ["Ga", 0.4995, 0.8334, 0.5472], ["Ga", 0.5002, 0.3329, 0.5462], ["Ga", 0.6678, 0.6678, 0.547], ["Ga", 0.8329, 0.9999, 0.5464], ["Ga", 0.6658, 0.1659, 0.5474], ["Ga", 0.8329, 0.5, 0.5466], ["Ga", 0.9999, 0.8328, 0.5465], ["Ga", 0.9994, 0.3332, 0.5465], ["N", 0.0, 0.5, 0.5329], ["N", 0.1667, 0.8333, 0.5329], ["N", 0.0, 0.0, 0.5329], ["N", 0.1667, 0.3333, 0.5329], ["N", 0.3333, 0.6667, 0.5329], ["N", 0.3333, 0.1667, 0.5329], ["N", 0.5, 0.5, 0.5329], ["N", 0.6667, 0.8333, 0.5329], ["N", 0.5, 0.0, 0.5329], ["N", 0.6667, 0.3333, 0.5329], ["N", 0.8333, 0.6667, 0.5329], ["N", 0.8333, 0.1667, 0.5329], ["Ga", 0.0, 0.5, 0.4909], ["Ga", 0.1667, 0.8333, 0.4909], ["Ga", 0.0, 0.0, 0.4909], ["Ga", 0.1667, 0.3333, 0.4909], ["Ga", 0.3333, 0.6667, 0.4909], ["Ga", 0.3333, 0.1667, 0.4909], ["Ga", 0.5, 0.5, 0.4909], ["Ga", 0.6667, 0.8333, 0.4909], ["Ga", 0.5, 0.0, 0.4909], ["Ga", 0.6667, 0.3333, 0.4909], ["Ga", 0.8333, 0.6667, 0.4909], ["Ga", 0.8333, 0.1667, 0.4909], ["N", 0.1667, 0.6667, 0.4771], ["N", 0.3333, 1.0, 0.4771], ["N", 0.1667, 0.1667, 0.4771], ["N", 0.3333, 0.5, 0.4771], ["N", 0.5, 0.8333, 0.4771], ["N", 0.5, 0.3333, 0.4771], ["N", 0.6667, 0.6667, 0.4771], ["N", 0.8333, 1.0, 0.4771], ["N", 0.6667, 0.1667, 0.4771], ["N", 0.8333, 0.5, 0.4771], ["N", 0.0, 0.8333, 0.4771], ["N", 1.0, 0.3333, 0.4771], ["Ga", 0.1667, 0.6667, 0.4351], ["Ga", 0.3333, 1.0, 0.4351], ["Ga", 0.1667, 0.1667, 0.4351], ["Ga", 0.3333, 0.5, 0.4351], ["Ga", 0.5, 0.8333, 0.4351], ["Ga", 0.5, 0.3333, 0.4351], ["Ga", 0.6667, 0.6667, 0.4351], ["Ga", 0.8333, 1.0, 0.4351], ["Ga", 0.6667, 0.1667, 0.4351], ["Ga", 0.8333, 0.5, 0.4351], ["Ga", 0.0, 0.8333, 0.4351], ["Ga", 1.0, 0.3333, 0.4351], ["N", 0.0, 0.5, 0.4214], ["N", 0.1667, 0.8333, 0.4214], ["N", 0.0, 0.0, 0.4214], ["N", 0.1667, 0.3333, 0.4214], ["N", 0.3333, 0.6667, 0.4214], ["N", 0.3333, 0.1667, 0.4214], ["N", 0.5, 0.5, 0.4214], ["N", 0.6667, 0.8333, 0.4214], ["N", 0.5, 0.0, 0.4214], ["N", 0.6667, 0.3333, 0.4214], ["N", 0.8333, 0.6667, 0.4214], ["N", 0.8333, 0.1667, 0.4214], ["Ga", 0.0, 0.5, 0.3794], ["Ga", 0.1667, 0.8333, 0.3794], ["Ga", 0.0, 0.0, 0.3794], ["Ga", 0.1667, 0.3333, 0.3794], ["Ga", 0.3333, 0.6667, 0.3794], ["Ga", 0.3333, 0.1667, 0.3794], ["Ga", 0.5, 0.5, 0.3794], ["Ga", 0.6667, 0.8333, 0.3794], ["Ga", 0.5, 0.0, 0.3794], ["Ga", 0.6667, 0.3333, 0.3794], ["Ga", 0.8333, 0.6667, 0.3794], ["Ga", 0.8333, 0.1667, 0.3794], ["N", 0.1667, 0.6667, 0.3656], ["N", 0.3333, 1.0, 0.3656], ["N", 0.1667, 0.1667, 0.3656], ["N", 0.3333, 0.5, 0.3656], ["N", 0.5, 0.8333, 0.3656], ["N", 0.5, 0.3333, 0.3656], ["N", 0.6667, 0.6667, 0.3656], ["N", 0.8333, 1.0, 0.3656], ["N", 0.6667, 0.1667, 0.3656], ["N", 0.8333, 0.5, 0.3656], ["N", 0.0, 0.8333, 0.3656], ["N", 1.0, 0.3333, 0.3656], ["H", 0.3333, 1.0, 0.3437], ["H", 0.1667, 0.1667, 0.3437], ["H", 0.3333, 0.5, 0.3437], ["H", 0.5, 0.8333, 0.3437], ["H", 0.6667, 0.6667, 0.3437], ["H", 0.6667, 0.1667, 0.3437], ["H", 0.8333, 0.5, 0.3437], ["H", 0.0, 0.8333, 0.3437], ["H", 1.0, 0.3333, 0.3437], ["Ga", 0.0062, 0.5025, 0.0001], ["Ga", 0.1746, 0.8332, 0.9998], ["Ga", 0.9907, 0.9828, 0.0004], ["Ga", 0.1684, 0.3328, 0.999], ["Ga", 0.3372, 0.6655, 0.9996], ["Ga", 0.3323, 0.1659, 0.0008], ["Ga", 0.5046, 0.5018, 0.0023], ["Ga", 0.6649, 0.8346, 0.0007], ["Ga", 0.505, 0.0009, 0.0013], ["Ga", 0.6622, 0.329, 0.9973], ["Ga", 0.8424, 0.6837, 0.0], ["Ga", 0.8375, 0.1688, 0.9998], ["N", 0.1726, 0.668, 0.0141], ["N", 0.3372, 0.0024, 0.0136], ["N", 0.1585, 0.1591, 0.0122], ["N", 0.3351, 0.4977, 0.0144], ["N", 0.499, 0.8325, 0.0148], ["N", 0.5008, 0.3327, 0.0143], ["N", 0.6712, 0.67, 0.0141], ["N", 0.8336, 0.9992, 0.0135], ["N", 0.6724, 0.1705, 0.0138], ["N", 0.8338, 0.5044, 0.0097], ["N", 0.0118, 0.8329, 0.016], ["N", 0.0041, 0.3348, 0.0138], ["Ga", 0.168, 0.6674, 0.0556], ["Ga", 0.3335, 0.0, 0.0556], ["Ga", 0.1651, 0.1658, 0.055], ["Ga", 0.333, 0.4998, 0.0558], ["Ga", 0.4992, 0.8328, 0.056], ["Ga", 0.5005, 0.3331, 0.0558], ["Ga", 0.6674, 0.6673, 0.056], ["Ga", 0.8333, 0.0003, 0.0556], ["Ga", 0.6676, 0.1676, 0.0554], ["Ga", 0.8329, 0.5003, 0.0543], ["Ga", 0.002, 0.8334, 0.0568], ["Ga", 0.0009, 0.3334, 0.0555], ["N", 0.0, 0.5, 0.0695], ["N", 0.1667, 0.8333, 0.0695], ["N", 0.0, 0.0, 0.0695], ["N", 0.1667, 0.3333, 0.0695], ["N", 0.3333, 0.6667, 0.0695], ["N", 0.3333, 0.1667, 0.0695], ["N", 0.5, 0.5, 0.0695], ["N", 0.6667, 0.8333, 0.0695], ["N", 0.5, 0.0, 0.0695], ["N", 0.6667, 0.3333, 0.0695], ["N", 0.8333, 0.6667, 0.0695], ["N", 0.8333, 0.1667, 0.0695], ["Ga", 0.0, 0.5, 0.1115], ["Ga", 0.1667, 0.8333, 0.1115], ["Ga", 0.0, 0.0, 0.1115], ["Ga", 0.1667, 0.3333, 0.1115], ["Ga", 0.3333, 0.6667, 0.1115], ["Ga", 0.3333, 0.1667, 0.1115], ["Ga", 0.5, 0.5, 0.1115], ["Ga", 0.6667, 0.8333, 0.1115], ["Ga", 0.5, 0.0, 0.1115], ["Ga", 0.6667, 0.3333, 0.1115], ["Ga", 0.8333, 0.6667, 0.1115], ["Ga", 0.8333, 0.1667, 0.1115], ["N", 0.1667, 0.6667, 0.1253], ["N", 0.3333, 1.0, 0.1253], ["N", 0.1667, 0.1667, 0.1253], ["N", 0.3333, 0.5, 0.1253], ["N", 0.5, 0.8333, 0.1253], ["N", 0.5, 0.3333, 0.1253], ["N", 0.6667, 0.6667, 0.1253], ["N", 0.8333, 1.0, 0.1253], ["N", 0.6667, 0.1667, 0.1253], ["N", 0.8333, 0.5, 0.1253], ["N", 0.0, 0.8333, 0.1253], ["N", 1.0, 0.3333, 0.1253], ["Ga", 0.1667, 0.6667, 0.1673], ["Ga", 0.3333, 1.0, 0.1673], ["Ga", 0.1667, 0.1667, 0.1673], ["Ga", 0.3333, 0.5, 0.1673], ["Ga", 0.5, 0.8333, 0.1673], ["Ga", 0.5, 0.3333, 0.1673], ["Ga", 0.6667, 0.6667, 0.1673], ["Ga", 0.8333, 1.0, 0.1673], ["Ga", 0.6667, 0.1667, 0.1673], ["Ga", 0.8333, 0.5, 0.1673], ["Ga", 0.0, 0.8333, 0.1673], ["Ga", 1.0, 0.3333, 0.1673], ["N", 0.0, 0.5, 0.181], ["N", 0.1667, 0.8333, 0.181], ["N", 0.0, 0.0, 0.181], ["N", 0.1667, 0.3333, 0.181], ["N", 0.3333, 0.6667, 0.181], ["N", 0.3333, 0.1667, 0.181], ["N", 0.5, 0.5, 0.181], ["N", 0.6667, 0.8333, 0.181], ["N", 0.5, 0.0, 0.181], ["N", 0.6667, 0.3333, 0.181], ["N", 0.8333, 0.6667, 0.181], ["N", 0.8333, 0.1667, 0.181], ["Ga", 0.0, 0.5, 0.223], ["Ga", 0.1667, 0.8333, 0.223], ["Ga", 0.0, 0.0, 0.223], ["Ga", 0.1667, 0.3333, 0.223], ["Ga", 0.3333, 0.6667, 0.223], ["Ga", 0.3333, 0.1667, 0.223], ["Ga", 0.5, 0.5, 0.223], ["Ga", 0.6667, 0.8333, 0.223], ["Ga", 0.5, 0.0, 0.223], ["Ga", 0.6667, 0.3333, 0.223], ["Ga", 0.8333, 0.6667, 0.223], ["Ga", 0.8333, 0.1667, 0.223], ["N", 0.1667, 0.6667, 0.2368], ["N", 0.3333, 1.0, 0.2368], ["N", 0.1667, 0.1667, 0.2368], ["N", 0.3333, 0.5, 0.2368], ["N", 0.5, 0.8333, 0.2368], ["N", 0.5, 0.3333, 0.2368], ["N", 0.6667, 0.6667, 0.2368], ["N", 0.8333, 1.0, 0.2368], ["N", 0.6667, 0.1667, 0.2368], ["N", 0.8333, 0.5, 0.2368], ["N", 0.0, 0.8333, 0.2368], ["N", 1.0, 0.3333, 0.2368], ["H", 0.3333, 1.0, 0.2587], ["H", 0.1667, 0.1667, 0.2587], ["H", 0.3333, 0.5, 0.2587], ["H", 0.5, 0.8333, 0.2587], ["H", 0.6667, 0.6667, 0.2587], ["H", 0.6667, 0.1667, 0.2587], ["H", 0.8333, 0.5, 0.2587], ["H", 0.0, 0.8333, 0.2587], ["H", 1.0, 0.3333, 0.2587], ["O", 0.0574, 0.513, 0.9625], ["Ti", 0.1364, 0.0862, 0.7628], ["Ti", 0.23, 0.8561, 0.7299], ["O", 0.2044, 0.3554, 0.9592], ["O", 0.0061, 0.4062, 0.7422], ["O", 0.4435, 0.9742, 0.6423], ["Nb", 0.8708, 0.1785, 0.921], ["O", 0.2924, 0.6369, 0.6421], ["O", 0.2309, 0.0243, 0.7402], ["O", 0.3954, 0.6685, 0.8023], ["O", 0.7868, 0.4758, 0.7569], ["O", 0.6783, 0.0744, 0.6884], ["O", 0.024, 0.838, 0.9142], ["Nb", 0.0174, 0.9142, 0.6733], ["O", 0.0172, 0.0126, 0.8526], ["O", 0.6799, 0.1263, 0.743], ["O", 0.8456, 0.1487, 0.6411], ["O", 0.2055, 0.6659, 0.839], ["Nb", 0.5218, 0.6954, 0.9344], ["O", 0.1772, 0.8297, 0.9602], ["O", 0.6887, 0.6218, 0.7397], ["Ti", 0.5425, 0.6788, 0.8271], ["O", 0.8667, 0.6575, 0.6419], ["Nb", 0.3369, 0.7168, 0.8746], ["O", 0.5587, 0.8261, 0.7519], ["O", 0.4987, 0.4766, 0.6389], ["O", 0.1686, 0.471, 0.6971], ["O", 0.9169, 0.0067, 0.6893], ["O", 0.2451, 0.8416, 0.8744], ["Ti", 0.3867, 0.2043, 0.8163], ["O", 0.1668, 0.8565, 0.6923], ["O", 0.0349, 0.5298, 0.796], ["Nb", 0.9213, 0.9281, 0.8169], ["O", 0.692, 0.1565, 0.9152], ["O", 0.3637, 0.5086, 0.9184], ["O", 0.3381, 0.0362, 0.8314], ["O", 0.3654, 0.3606, 0.6885], ["O", 0.2349, 0.1685, 0.7948], ["O", 0.6255, 0.8339, 0.7007], ["Nb", 0.0218, 0.1901, 0.8522], ["O", 0.5418, 0.2595, 0.7892], ["O", 0.6767, 0.3522, 0.642], ["Nb", 0.7724, 0.9991, 0.6665], ["O", 0.4503, 0.329, 0.7412], ["O", 0.7896, 0.2562, 0.7914], ["O", 0.4244, 0.96, 0.7515], ["O", 0.6146, 0.2869, 0.9593], ["O", 0.3973, 0.9136, 0.7], ["O", 0.6313, 0.8222, 0.9624], ["Ti", 0.1725, 0.5095, 0.9375], ["O", 0.0286, 0.8197, 0.8244], ["Ti", 0.1853, 0.5245, 0.8107], ["Ti", 0.6165, 0.1369, 0.7791], ["Ti", 0.5804, 0.7021, 0.7288], ["O", 0.358, 0.0195, 0.9194], ["O", 0.2594, 0.6945, 0.7446], ["O", 0.4926, 0.7894, 0.8509], ["O", 0.182, 0.2678, 0.8768], ["O", 0.5147, 0.0024, 0.9624], ["O", 0.9416, 0.9458, 0.6393], ["O", 0.3953, 0.3077, 0.8451], ["O", 0.5157, 0.5055, 0.9619], ["O", 0.5553, 0.9772, 0.7994], ["Nb", 0.1478, 0.4811, 0.6588], ["O", 0.3492, 0.6463, 0.9605], ["O", 0.4414, 0.1741, 0.6918], ["O", 0.9196, 0.5378, 0.6973], ["Ti", 0.3645, 0.4054, 0.8756], ["Nb", 0.3342, 0.005, 0.668], ["Ti", 0.5411, 0.1299, 0.9373], ["Nb", 0.5926, 0.4452, 0.7649], ["Ti", 0.8706, 0.8455, 0.9294], ["O", 0.5455, 0.5243, 0.7929], ["O", 0.6964, 0.7104, 0.919], ["Nb", 0.5683, 0.9658, 0.7202], ["O", 0.2853, 0.5351, 0.8716], ["O", 0.8938, 0.8352, 0.9691], ["Nb", 0.1976, 0.8463, 0.9207], ["O", 0.2052, 0.6714, 0.9144], ["O", 0.0436, 0.7356, 0.7407], ["O", 0.6591, 0.8541, 0.6417], ["O", 0.7339, 0.7956, 0.821], ["O", 0.517, 0.5619, 0.8543], ["O", 0.6686, 0.4776, 0.6859], ["O", 0.1562, 0.3395, 0.6406], ["Ti", 0.4163, 0.8281, 0.7806], ["O", 0.1115, 0.3665, 0.8301], ["O", 0.4237, 0.327, 0.9055], ["Ti", 0.9053, 0.4135, 0.7713], ["Ti", 0.8237, 0.5057, 0.6629], ["O", 0.0299, 0.3552, 0.9174], ["Nb", 0.3702, 0.3537, 0.9418], ["Ti", 0.3022, 0.2169, 0.713], ["O", 0.8597, 0.1782, 0.961], ["Ti", 0.8773, 0.6327, 0.7234], ["O", 0.1827, 0.0815, 0.6833], ["O", 0.2211, 0.451, 0.7756], ["O", 0.4068, 0.5643, 0.728], ["O", 0.9735, 0.9435, 0.7767], ["O", 0.1635, 0.2177, 0.7357], ["O", 0.3274, 0.1906, 0.9618], ["Nb", 0.5048, 0.3558, 0.6652], ["O", 0.8848, 0.1686, 0.8762], ["O", 0.9237, 0.0976, 0.8151], ["O", 0.9839, 0.4806, 0.6428], ["O", 0.4809, 0.7896, 0.9075], ["Nb", 0.2, 0.8428, 0.8325], ["O", 0.8954, 0.0156, 0.9219], ["O", 0.1647, 0.9066, 0.6413], ["Nb", 0.2107, 0.5089, 0.7394], ["O", 0.2598, 0.8232, 0.7952], ["O", 0.8924, 0.7669, 0.6977], ["O", 0.3814, 0.1807, 0.6407]]}, "definitions": "The barrier for holes is the channel's valence edge less the insulator's, and that for electrons is the insulator's conduction edge less the channel's. By our own rule, the glass's valence edge passes over one filled level for every 20 anions, which in oxides usually puts it 0.2 to 0.7 eV under the highest, and with nitrogen can put it further. Its conduction edge passes over up to as many empty levels that are spread over fewer than ten atoms.", "run_times": ["r²SCAN and HSE06 on the channel's crystal (4 atoms): 11 s on 16 vCPUs (Intel Xeon).", "melt, quench and vibrations of the glass with PET-MAD, 6 runs (104 atoms): 1,582 to 1,771 s each on 4 vCPUs (AMD EPYC).", "r²SCAN relaxation of the glass in the DFT code, 6 runs (104 atoms): 267 to 966 s each on 16 vCPUs (AMD EPYC, Intel Xeon).", "levels of the glass in the DFT code, once with HSE06 and twice with dielectric-dependent PBE0, 6 runs (104 atoms): 393 to 732 s each on 16 vCPUs (AMD EPYC, Intel Xeon).", "melt and quench of the insulator on the channel with PET-MAD, 10 runs (281 atoms): 869 to 2,009 s each on 16 vCPUs (AMD EPYC, Intel Xeon).", "r²SCAN relaxation of the stack in the DFT code, 10 runs (371 atoms): 467 to 696 s each on 16 vCPUs (AMD EPYC, Intel Xeon)."]}